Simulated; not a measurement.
{"formula": "C11H14BrKN4O2Pt", "space_group": "C2/m", "property": "orbital make-up of the electronic states", "method": {"name": "r²SCAN+rVV10, with Löwdin's projections of the states", "program": "our DFT code", "known_error": "In our tests on 61 crystals, our DFT code and VASP agreed within 0.05 eV on a centre and 1 point on a share nine times in ten, but another choice of orbitals often changes a share by 10 to 60% of itself, and typically moves a centre by 0.1 eV, or by 0.3 for an early metal's d and 0.7 for a metal's p."}, "notes": ["Our DFT code projects the states on free atoms' orbitals, made orthogonal by Löwdin's method, and our own script averages over energy, so counts and shares are approximate.", "A shell's centre is the mean energy of the middle 80% of its filled states, over all its element's atoms, and its marks are the means around their 10% and 90% points. Its count includes its share of the bonds, so a formally empty shell has one too.", "Energies are from the valence-band top, and states are counted down to −12 eV, or −17 for K 3p. A shell may have gaps between its marks, so its centre is a mean and needn't be a level. Weight in a distant band can pull a mark far out, and the centre too.", "The shares of the highest filled and the lowest empty state are means over any states that are degenerate with them. Those within 0.3 eV can differ, since a flatter band nearby can outweigh that state.", "The rest of the states lies in shells that aren't named, such as most elements' outer s, or in no orbital, as between the atoms. Most metals' empty p shells aren't projected on, so their neighbours' counts and shares take in part of that weight.", "These states are calculated without spin–orbit coupling, which would split Br 4p and Pt 5d.", "The remaining notes are on the crystal's structure and ground state.", "In our tests on compounds of Rh, Ir, Pd, Pt or Au with oxygen or a halogen, the gap in r²SCAN+rVV10 was typically 30 to 50% narrower than HSE06's, which may itself be too wide."], "caution": "Some of these results are doubtful; see the notes after them.", "structure": {"cell": {"a": 10.271, "b": 17.853, "c": 8.005, "beta": 101.63}, "sites": [["K", "4i", 0.0079, 0, 0.2972], ["Pt", "4i", 0.3159, 0, 0.6512], ["C", "4i", 0.345, 0, 0.217], ["C", "8j", 0.0388, 0.3124, 0.8152], ["C", "8j", 0.0539, 0.4245, 0.2632], ["C", "8j", 0.138, 0.3638, 0.8409], ["C", "8j", 0.2061, 0.151, 0.5506], ["C", "8j", 0.2116, 0.3193, 0.2826], ["O", "8j", 0.1704, 0.0759, 0.5561], ["N", "8j", 0.0776, 0.3506, 0.2477], ["N", "8j", 0.0791, 0.4325, 0.7945], ["H", "4i", 0.2585, 0, 0.112], ["H", "4i", 0.3127, 0, 0.3403], ["H", "8j", 0.0393, 0.253, 0.8414], ["H", "8j", 0.1154, 0.1855, 0.5212], ["H", "8j", 0.2016, 0.2585, 0.2869], ["H", "8j", 0.2441, 0.3588, 0.8873], ["H", "8j", 0.2373, 0.3387, 0.5508], ["H", "8j", 0.2391, 0.1661, 0.8222], ["Br", "4g", 0, 0.1234, 0]], "relaxed_in": "r²SCAN+rVV10", "starting_structure": "a measured one from the Crystallography Open Database"}, "values": {"filled_shells": {"K 3p": {"electrons_per_atom": 6.0, "centre_eV": -12.2, "lower_mark_eV": -12.4, "upper_mark_eV": -12.0}, "Pt 5d": {"electrons_per_atom": 8.4, "centre_eV": -2.44, "lower_mark_eV": -6.3, "upper_mark_eV": -0.3}, "C 2p": {"electrons_per_atom": 2.7, "centre_eV": -6.05, "lower_mark_eV": -9.9, "upper_mark_eV": -1.9}, "O 2p": {"electrons_per_atom": 4.8, "centre_eV": -3.09, "lower_mark_eV": -7.0, "upper_mark_eV": -0.4}, "N 2p": {"electrons_per_atom": 3.0, "centre_eV": -6.53, "lower_mark_eV": -11.1, "upper_mark_eV": -2.3}, "H 1s": {"electrons_per_atom": 0.7, "centre_eV": -6.54, "lower_mark_eV": -10.4, "upper_mark_eV": -2.7}, "Br 4p": {"electrons_per_atom": 5.7, "centre_eV": -1.35, "lower_mark_eV": -1.6, "upper_mark_eV": -1.2}}, "shares_within_0.3_eV_of_the_valence_band_top_percent": {"O 2p": 35, "Pt 5d": 31, "C 2p": 18, "N 2p": 9, "H 1s": 4, "Br 4p": 1, "the rest": 2}, "shares_within_0.3_eV_of_the_conduction_band_bottom_percent": {"C 2p": 42, "N 2p": 18, "H 1s": 12, "Pt 5d": 6, "O 2p": 3, "the rest": 19}, "shares_of_the_highest_filled_state_percent": {"Pt 5d": 30, "O 2p": 29, "C 2p": 24, "N 2p": 9, "H 1s": 5, "the rest": 2}, "shares_of_the_lowest_empty_state_percent": {"C 2p": 40, "N 2p": 18, "H 1s": 11, "Pt 5d": 6, "O 2p": 3, "the rest": 21}}, "ground_state": {"method": "r²SCAN+rVV10", "program": "our DFT code", "energy_above_hull_meV_per_atom": 220, "magnetic_order": "none"}, "notes_on_the_results": {"notes": ["What a shell has below the lowest energy that is counted, as in the 2s bands of N, O and F, is left out, so its count can be short. That limit may run through a band here, so the marks and centres of N 2p and H 1s may depend on it.", "The highest energy at which K 3p holds most of the states is −11.95 eV, with no empty range between that and the next filled states."]}, "run_times": {"this_property": ["Our DFT code, r²SCAN+rVV10 single point with density of states (68 atoms, 36 k-points, 7×7×7 k-mesh for the density of states): 2.4 min on 16 vCPUs (AMD EPYC)."]}}